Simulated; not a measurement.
{"formula": "Fe2InI6Cl2", "space_group": "P1", "property": "band gap", "method": {"name": "HSE06, without phonons or spin–orbit coupling, but for the values that name the coupling", "program": "dft", "known_error": "In our tests on 44 magnetic insulators of 3d metals, HSE06 missed the measured gap, mostly an edge of absorption, by 0.7 eV on average, and was usually too wide."}, "notes": ["Whether the gap is direct is judged in the zone of the magnetic cell, which is twice as large as the crystal's primitive cell and folds its bands.", "That is with the moments along c, and is only an estimate, since a magnet's band edges may be other states in the two methods.", "The remaining notes are on the crystal's structure and ground state.", "r²SCAN+U+rVV10 can choose the wrong magnetic order, or give one to a crystal that really has none.", "With a U, an order of the d orbitals can distort a crystal far more than it really does."], "caution": "The crystal's structure or ground state is in some doubt; see the notes after the results.", "structure": {"cell": {"a": 7.187, "b": 7.205, "c": 9.49, "alpha": 89.3, "beta": 88.64, "gamma": 60.58}, "sites": [["Fe", "1a", 0, 0, 0], ["Fe", "1a", 0.3251, 0.3285, 0.5485], ["In", "1a", 0.6629, 0.6632, 0.2597], ["I", "1a", 0.018, 0.6444, 0.1114], ["I", "1a", 0.337, 0.6712, 0.4704], ["I", "1a", 0.3479, 0.0012, 0.0957], ["I", "1a", 0.6438, 0.3381, 0.103], ["I", "1a", 0.6668, 0.9853, 0.4662], ["I", "1a", 0.98, 0.3341, 0.4674], ["Cl", "1a", 0.3183, 0.3303, 0.7744], ["Cl", "1a", 0.9879, 0.9813, 0.7715]], "relaxed_in": "r²SCAN+U+rVV10 (U = 2.5 eV on Fe)", "starting_structure": "a calculated one from the Alexandria database"}, "values": {"band_gap_eV": 1.25, "gap_type": "indirect", "least_direct_gap_eV": 1.45, "band_gap_with_spin_orbit_eV": 1.13, "sizes_of_the_largest_moments_within_atomic_spheres_μB": {"Fe": 3.76, "Cl": 0.2, "I": 0.1}}, "ground_state": {"method": "r²SCAN+U+rVV10", "program": "dft", "energy_above_hull_meV_per_atom": 169, "band_gap_eV": 0.8, "band_gap_with_spin_orbit_eV": 0.68, "magnetic_order": "antiferromagnetic"}, "notes_on_the_results": {"notes": ["The gap with spin–orbit coupling is HSE06's, less the 0.12 eV that the coupling takes from the gap in r²SCAN+U+rVV10 on this structure.", "The remaining notes are on the crystal's structure and ground state.", "The crystal's relaxation began in space group P-3 with 11 atoms in the primitive cell, and didn't keep that symmetry.", "The ground state's band edges weren't searched for again with spin–orbit coupling, so its gap with that may be too wide."]}, "run_times": {"this_property": ["HSE06 single point with band energies, 2 runs (22 atoms, 8 k-points, bands at 5 k-points, spin-polarised): 81 to 82 s each on 32 vCPUs (AMD EPYC).", "PBEsol+U single point, 2 runs (22 atoms, 4 k-points, spin-polarised): 13 s each on 4 vCPUs (AMD EPYC).", "PBEsol+U search for the lowest filling of the orbitals (22 atoms, 4 k-points, spin-polarised, light settings): 1.7 min on 4 vCPUs (AMD EPYC).", "Together these used 96 vCPU-minutes."]}}